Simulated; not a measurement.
{"property": "adsorption energy", "adsorbate": "HCOOH", "adsorbate_name": "formic acid", "adsorbate_formula": "CH2O2", "surface": "bare Al(111)", "series": ["Adsorption of HCOOH on the close-packed faces of bare metals, changing the metal"], "definition": "The energy of the slab with one adsorbate, less those of the relaxed clean slab and the free adsorbate, so that a negative one means binding. It has no zero-point, thermal or spin–orbit term.", "method": "Plane-wave PAW DFT, with a dipole correction and Gaussian smearing of 0.2 eV, extrapolated to none. r²SCAN+rVV10 relaxed the slabs at a cutoff of 570 eV with a shifted 2×2 mesh, and their energies are single points with a Γ-centred 3×3 mesh. rev-vdW-DF2 and vdW-DF2 each relaxed the lowest structure and its references again, with no search of its own (so a looser form may be lower in it) and with the slab scaled to its own lattice, at 510 eV (570 for vdW-DF2). The free adsorbate is in a box, at Γ with 0.01 eV of smearing. The DFT code's cutoffs are the middle of a smooth edge, and its single points have its search for lower electronic states. The slab's runs have no spin.", "slab": "The slab was cut from the bulk crystal, with 4 atomic layers. The lowest 2 are held at the bulk's places. Its cell has 64 Al, and one adsorbate on one side, which is 0.91 per nm².", "search": "The learned potential PET-MAD with D3 and another learned potential proposed poses from 208 starts and 48 further moves. DFT took a few steps in 10 trials, and went on to relax 4. The search was for the whole molecule, and didn't look for its reactions, whose products may lie much lower. Starts were put in contact, so a barrier may lie between the gas and a structure here.", "known_errors": "Against 16 measured energies of NH₃ and small organic molecules on Cu, Ag, Au and Pt, r²SCAN+rVV10 failed our check. It missed them by 0.22 eV on average (31% of their mean), always binding too strongly, and changes between like cases by 0.22 eV (42%). The other methods' errors in the energies were 11% in rev-vdW-DF2, 34% in vdW-DF2 and 55% in RPBE (4 cases). Against the RPA on its own structures, on Cu, Ru, Mo and TiN, r²SCAN+rVV10 bound molecules more strongly by 0.42 eV on average (44%, in 38 cases), and atoms and radicals by 0.45 eV (12%, in 17). rev-vdW-DF2 did so by 21% and 13%. In 70 random cases, two searches that were at least as thorough as this one differed by over 0.05 eV in five (by up to 1.2 eV, or about 50%), and in a sixth only one of them found a minimum with the molecule whole. So a lower structure is missed in a few per cent or more. In 25 cases, 1.3 to 2 times the area moved the energy by 0.02 eV on average (1%), and 0.19 at most. On ten metallic faces two more held layers moved CO's and O's energies by 0.06 eV on average (2%), and by 0.13 at most.", "adsorption_energy_eV": {"r²SCAN+rVV10": -1.0, "rev-vdW-DF2": -0.95, "vdW-DF2": null}, "why_null": {"vdW-DF2": "It didn't keep this form in that functional. It is split into OH (bonded to the surface's Al) and CHO (bonded to the surface's Al). Within the adsorbate 1 C–O bond opened. Within the slab 6 Al–Al bonds opened."}, "agreement": "The 2 functionals agree on the sign. They span 0.05 eV, or 5% of r²SCAN+rVV10's value.", "log10_of_the_desorption_rate_per_s": {"about": "Only an estimate, which takes the binding energy for the barrier. Its prefactor of 1e16 per second is assumed, and could be off by two or three powers of ten. Each 0.1 eV of error in the energy is about another, and r²SCAN+rVV10 mostly binds too strongly, so the true rate is probably higher, and may lie outside the range. A reaction may come first.", "150 °C": {"r²SCAN+rVV10": 4, "range_over_the_functionals": [4, 5]}, "300 °C": {"r²SCAN+rVV10": 7, "range_over_the_functionals": [7, 8]}}, "in_r²SCAN+rVV10": {"geometry": {"about": "A bond here is a distance within 0.4 Å of the sum of two covalent radii, or 0.3 Å with H.", "binding": "2 of its O are each bonded to 1 Al of the surface; its C is bonded to 1 Al of the surface.", "bonds_to_the_surface": {"adsorbate O (which had bonds to 1 C) to surface Al": {"ang": [1.8], "bond_index_ICOBI": [0.55]}, "adsorbate O (which had bonds to 1 C and 1 H) to surface Al": {"ang": [1.92], "bond_index_ICOBI": [0.4]}, "adsorbate C (which had bonds to 1 H and 2 O) to surface Al": {"ang": [2.09], "bond_index_ICOBI": [0.66]}}, "height_of_its_lowest_O_over_the_outermost_Al_ang": 1.82, "its_most_changed_bonds_free_and_adsorbed_ang": {"C–O": [[1.343, 1.558], [1.197, 1.361]], "C–H": [[1.098, 1.095]], "O–H": [[0.97, 0.971]]}, "largest_move_in_the_slab_but_for_H_ang": {"Al": 0.22}, "shortest_distance_to_its_periodic_images_ang": 8.92}, "parts_of_the_energy_eV": {"straining_the_slab": 0.23, "straining_the_adsorbate": 3.48, "joining_the_two_in_those_shapes": -4.71}, "rVV10's_term_within_the_whole_eV": -0.2, "bader_charges_e": {"warning": "Some basins in these runs were ill defined or lay off the nuclei, so these charges are less sure than usual.", "net_on_the_adsorbate's_atoms": -1.69, "at_its_closest_bonds_before_and_after": {"adsorbate O (which had bonds to 1 C)": [-1.21, -1.4], "adsorbate O (which had bonds to 1 C and 1 H)": [-1.15, -1.25], "adsorbate C (which had bonds to 1 H and 2 O)": [1.7, 0.34], "surface Al": [0.01, 0.81]}}, "dipole_of_the_free_adsorbate_debye": 1.55, "work_function_clean_and_covered_eV": [4.17, 3.89], "vibrations": {"about": "Harmonic and unscaled. The slab is fixed but for atoms bonded to the adsorbate (unless 6.5 or more times as heavy as their partner), so some modes are partly the slab's. The zero-point change is with all of it fixed. The adsorbed list has only modes with over 12% of their kinetic energy on the adsorbate. Modes against the surface are rough, and those under 100 cm⁻¹ aren't listed.", "free_per_cm": [3706, 3030, 1809, 1400, 1300, 1117, 1044, 693, 631], "adsorbed_per_cm": [3652, 3003, 1303, 1245, 1139, 1035, 694, 611, 544, 507, 474, 398, 308, 260, 161, 159, 141, 123, 122, 111], "change_of_zero_point_energy_on_adsorption_eV": 0.01}, "other_relaxed_structures": [{"binding": "2 of its O are each bonded to 1 Al of the surface; its C is bonded to 1 Al of the surface.", "closest_bonds": ["adsorbate O (which had bonds to 1 C) to surface Al, 1.80 Å", "adsorbate O (which had bonds to 1 C and 1 H) to surface Al, 1.93 Å"], "energy_from_the_same_zero_eV": -0.95}, {"binding": "1 of its O is bonded to 2 Al of the surface; its C is bonded to 1 Al of the surface.", "closest_bonds": ["adsorbate O (which had bonds to 1 C) to surface Al, 1.86 Å", "adsorbate O (which had bonds to 1 C) to surface Al, 1.87 Å"], "energy_from_the_same_zero_eV": -0.93}, {"binding": "1 of its O is bonded to 2 Al of the surface; its C is bonded to 1 Al of the surface; 1 of its O is bonded to 1 Al of the surface.", "closest_bonds": ["adsorbate O (which had bonds to 1 C) to surface Al, 1.89 Å", "adsorbate C (which had bonds to 1 H and 2 O) to surface Al, 2.03 Å"], "energy_from_the_same_zero_eV": -0.9}], "structure": {"about": "In Å, from the slab's nearest atom, with z along the outward normal.", "cell_ang": [[11.281, 0.0, 0.0], [-5.641, 9.77, 0.0], [0.0, 0.0, 24.0]], "adsorbate": ["O 0.89 2.62 1.76", "C -0.52 1.95 1.73", "O -0.30 0.61 1.67", "H 1.43 2.09 2.38", "H -0.94 2.24 2.69"], "nearest_atoms_of_the_slab": ["Al 0.00 0.00 0.00", "Al 1.51 2.69 -0.06", "Al -1.45 2.67 0.00", "Al -2.88 0.14 -0.23", "Al 0.00 5.11 -0.24", "Al 2.83 0.15 -0.19", "Al -1.43 -2.32 -0.23", "Al 2.84 5.07 -0.22", "Al 4.26 2.60 -0.15", "Al 1.43 -2.32 -0.16"]}}, "as_the_other_functionals_relaxed_it": {"rev-vdW-DF2": {"lattice_longer_by_percent": 1.3, "bond_from_its_O_to_Al_ang": 1.81}}, "orbital_levels_from_the_vacuum_eV": {"about": "An empty level within 1.2 eV of the vacuum is left out.", "r²SCAN+rVV10": {"free_adsorbate": {"highest_filled": -7.23}}}, "runs_below": "They are those on the slab with its adsorbate, and any that ran out of memory. The references' had like inputs, and are left out with their warnings. The first steps were stopped after six on purpose, which the DFT code can call a failure.", "run_times": ["relaxations with a learned potential, and not DFT (69 atoms): 11 s on one shared H100.", "search for poses with the learned potential PET-MAD-S 1.6.0 and D3 (69 atoms): 489 s on 16 vCPUs (Intel Xeon).", "r²SCAN+rVV10 first steps from several poses in the DFT code, 3 runs (69 atoms): 81 to 185 s each on 8 vCPUs (AMD EPYC).", "r²SCAN+rVV10 relaxation (69 atoms): 57 s on 8 vCPUs (AMD EPYC).", "r²SCAN+rVV10 forces at displaced structures, for vibrations, in the DFT code (69 atoms): 1,007 s on 8 vCPUs (AMD EPYC).", "r²SCAN+rVV10 single point, 4 runs (69 atoms): 34 to 259 s each on 8 vCPUs (AMD EPYC, Intel Xeon).", "rev-vdW-DF2 relaxation (69 atoms): 75 s on 8 vCPUs (AMD EPYC).", "rev-vdW-DF2 single point (69 atoms): 72 s on 8 vCPUs (Intel Xeon).", "vdW-DF2 relaxation (69 atoms): 421 s on 8 vCPUs (Intel Xeon).", "vdW-DF2 single point (69 atoms): 47 s on 8 vCPUs (AMD EPYC)."]}